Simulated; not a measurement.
{"formula": "UAuSi", "space_group": "P-6m2", "property": "optical response and colour of a metal", "method": {"name": "r²SCAN", "program": "dft", "known_error": "In our tests on 21 metals, its reflectance near 633 nm missed the measured one by 4 percentage points in the median, but by 19 to 28 in copper, TiN and AuAl₂, and in an earlier test by 38 in VN."}, "notes": ["The spectrum is that of independent particles, without local fields or spin–orbit coupling. The free electrons' damping isn't calculated, but taken as 0.1 eV. The transitions between bands are smeared by 0.1 eV, and their lifetimes, which would smooth peaks and dips, are left out.", "A reflectance is a flat surface's at normal incidence, and the colour is that of its mirror reflection in daylight. They and ε are means over polarisations. The film is free-standing and has that mean ε, and the sunlight is AM1.5G. The sphere is far smaller than the wavelength, and a value for a range is a mean over photon energy.", "The lowest plasmon is taken as the first energy at which ε₁ rises through zero with an ε₂ under 2, or under 5 if that zero is sharp. The strongest peak of energy loss can lie far higher. Over 8 eV ε₁ often grazes zero, so the plasmon can be many eV wide, and another zero could have counted. Its energy hasn't been tested against measurement.", "The remaining notes are on the crystal's structure and ground state.", "A partly filled 5f shell has several states in r²SCAN, and a calculation can end in one that is up to 0.1 eV per atom above the lowest, with another gap and another ranking of the magnetic orders. In our tests, r²SCAN's volumes for metals with moments on uranium ran from 4% too small to 7% too large.", "DFT can miss strong correlation in the 5f bands of uranium, so the real states at the Fermi level may be quite different.", "r²SCAN can give a metal moments that are too large, or that the real one lacks, and can choose the wrong order."], "caution": "The crystal's structure or ground state is in some doubt; see the notes after the results.", "structure": {"cell": {"a": 4.31, "c": 3.97}, "sites": [["U", "1a", 0, 0, 0], ["Au", "1d", "1/3", "2/3", 0.5], ["Si", "1f", "2/3", "1/3", 0.5]], "relaxed_in": "r²SCAN", "starting_structure": "a measured one from the Crystallography Open Database"}, "values": {"unscreened_plasma_energy_of_free_electrons_eV": 2.38, "polarisation_of_plasmon_and_onset": "along c", "lowest_plasmon_eV": 13.75, "interband_onset_eV": null, "reflectance_percent": {"450 nm": 43, "550 nm": 45, "633 nm": 50, "650 nm": 50}, "permittivity_at_633_nm": {"ε1": 4.4, "ε2": 20}, "interband_ε2": {"0.5 eV": 39, "0.75 eV": 32, "1 eV": 19, "1.25 eV": 20, "1.5 eV": 22, "2 eV": 19, "3 eV": 11, "5 eV": 11}, "colour_CIELAB": {"L*": 73, "a*": 2, "b*": 4, "C*": 4}, "sunlight_absorbed_by_an_opaque_piece_percent": 50, "daylight_through_a_10_nm_film_percent": 27, "width_of_hyperbolic_range_eV": null, "absorption_of_a_small_sphere_in_water_um2_per_um3": {"400 to 700 nm": 16, "700 to 1350 nm": 5.4}, "mean_interband_ε2_from_800_to_2500_nm": 25}, "ground_state": {"method": "r²SCAN", "program": "dft", "energy_above_hull_meV_per_atom": 0, "magnetic_order": "antiferromagnetic"}, "notes_on_the_results": {"notes": ["The DFT code found the electrons' ground state again for the spectrum, with its own PAW datasets, at the structure that an earlier build had relaxed. The spectrum's ε₁ includes, at each photon energy, the part from the empty bands above those that are summed, and from the atoms' cores where their datasets allow that.", "The free electrons' plasma energy is 2.38 eV (1.9 across c and 3.2 along c). The plasmon is given for light polarised along c, where the crystal conducts best. That polarisation's ε₁ first rises through zero at 2.00 eV, but with an ε₂ of 7.5 that is too damped to count as a plasmon. The lowest zero that is sharp, or has little loss, is the plasmon at 13.75 eV.", "Up to 8 eV, the mean ε₂ of the transitions between bands has a local peak of 12 at 4.9 eV. For light polarised along c, the ε₂ of the transitions between bands is already over 1 at 0.3 eV, the lowest energy that is looked at, so no onset is given. A clear window, in which it stays under 1 just above the plasmon, is looked for only where the plasmon lies under 5 eV.", "At 633 nm, by axis, ε is 6.9 + 26i across c and −0.53 + 7.7i along c. Depending on the polarisation, the reflectance runs from 39 to 56%, a contrast of 17 points.", "The absorption of a small sphere of it in water has no strong, clear peak between 0.5 and 5 eV, but rises to 40 μm² per μm³ by 5 eV. The sphere's plasmon needs ε₁ near −3.5 and a small ε₂.", "From 0.3 eV, the lowest energy that is looked at, to 2.00 eV, ε₁ is negative for one polarisation and positive for another, and that is the widest of several such stretches. But to count as hyperbolic it has to be larger in size than ε₂ in both, and no such range is 0.05 eV wide. Within that stretch it comes nearest at 1.60 eV, where ε is 13 + 24i across c and −8.3 + 12i along c.", "r²SCAN puts the filled d bands of Au too high, so any transitions from them begin too low, in a true metal by some tenths of an eV. These are the figures of the magnetic order that is given, and can change much with that order. The plasma energy and colour can be far off if the moments are false. Correlation, which makes the electrons of a narrow f band heavier, is left out, so the real plasma energies are probably lower. Its magnetic order, with its orbitals, has less symmetry than the structure, and so adds to any difference between polarisations. Domains, or warmth, would average that part out. r²SCAN misplaces the f levels of uranium, so the transitions from or to them are unreliable.", "The order of its spins splits polarisations that the structure makes alike, so its contrast between polarisations and any hyperbolic range may owe something to that order, and aren't given as values.", "The remaining notes are on the crystal's structure and ground state.", "Its volume ends 5% larger than in the measured structure from which it began, which is beyond the usual error.", "The ground state's moments on uranium are the spins alone, without the orbital moments that spin–orbit coupling brings. The real moments on uranium, and their order, may be quite different, and in many such metals they vanish.", "In its magnetic order, a distortion strains the crystal by up to 0.7% and shifts atoms by up to 0.03 Å, which is averaged out in the structure that is given."]}, "run_times": {"this_property": ["r²SCAN single point with independent-particle optics (12 atoms, 1,088 k-points, 123 empty bands, k·p interpolation between the k-points, spin-polarised): 6.3 min on 16 vCPUs (Intel Xeon)."]}}